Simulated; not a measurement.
{"formula": "NaTl3Os2O9", "space_group": "Cmcm", "property": "relaxed structure and formation energy", "method": {"name": "r²SCAN", "program": "our DFT code", "known_error": "On oxides and halides in our tests, it missed measured formation enthalpies by 0.07 eV per atom and volumes by 1% on average. Its competing phases and elements may have used any of our builds. Put on one zero, their energies agreed within 0.13 meV per atom in nine of ten, but about one magnetic run in fifty ended in another state."}, "notes": ["A learned potential took the relaxation's first steps, and DFT finished it. No distortion of lower symmetry was looked for, except any that an order of spins or orbitals brings, so the crystal may be unstable against one.", "The values with spin–orbit coupling rest on a further run, with no atom moved and the spins started along c. All the others leave it out. In our tests on six compounds, our DFT code and VASP differed by 0.01 eV per atom on average in the coupling's effect on the formation energy.", "The hull is built from a list of measured and predicted phases of these elements, in the same method. Most of those were relaxed by a learned potential and then loosely by DFT, which in a few left the potential's cell as it was.", "In our tests the cohesive energies of 22 transition metals missed by 0.4 eV per atom on average, and a compound carries its elements' errors in proportion.", "Without spin–orbit coupling, which lowers free atoms of Tl, Pb, Bi and Po, the cohesive energy is too high.", "A label such as Tl1 counts that element's sites, in the structure's order.", "The formation energy is relative to bcc Na, hcp Tl, hcp Os and O₂ molecules.", "Its gap is called direct or indirect in the zone of the magnetic cell, which is twice as large as the crystal's primitive cell and folds its bands.", "Its band edges weren't searched for again with spin–orbit coupling, so its gap with that may be too wide. Its two gaps alone don't show whether spin–orbit coupling has inverted the bands.", "With spin–orbit coupling a gap in r²SCAN is usually too narrow, unless the bands are inverted, so it needn't be nearer the real one than the gap without.", "The magnetic orders were compared without spin–orbit coupling, which is strong on Os, and can change which is lowest.", "r²SCAN can choose the wrong magnetic order, or give one to a crystal that really has none."], "caution": "Some of these results are doubtful; see the notes after them.", "values": {"formation_energy_eV_per_atom": -1.12, "energy_above_hull_meV_per_atom": 18, "cohesive_energy_eV_per_atom": 4.4, "band_gap_eV": 0.16, "gap_is_direct": false, "least_direct_gap_eV": 0.2, "density_g_per_cm3": 8.35, "volume_Å3_per_atom": 15.39, "magnetic_order": "antiferromagnetic", "kind_of_order_is_decided_in_this_method": true, "net_moment_μB_per_formula_unit": 0.0, "formation_energy_with_spin_orbit_eV_per_atom": -1.083, "band_gap_with_spin_orbit_eV": 0.05, "dimensions_of_bonding": 3, "is_polar": false, "nearest_neighbours_Å": {"Os–O": 1.77, "Na–O": 2.34, "Tl–O": 2.89}, "neighbours": {"Na": "6 O (4 at 2.34 and 2 at 2.36 Å) [NaO₆ octahedron]", "Tl1": "12 O at 2.89 to 3.21 Å [distorted TlO₁₂ anticuboctahedron]", "Tl2": "12 O at 2.93 to 3.33 Å [TlO₁₂ cuboctahedron]", "Os": "6 O at 1.77 to 2.02 Å [OsO₆ octahedron, uneven bonds, angles 73 to 104°]", "O1 and O3": "2 Os at 2.00 to 2.02 Å (91 to 92° apart) and 4 Tl at 2.89 to 3.21 Å", "O2 and O4": "1 Os at 1.77 to 1.81 Å, 1 Na at 2.34 to 2.36 Å and 4 Tl at 2.93 to 3.33 Å"}, "shortest_distances_of_other_pairs_Å": {"Os–Os": 2.89, "Tl–Os": 3.54, "Na–Tl": 3.61}, "lowest_mixture_of_other_formulas": [{"formula": "Tl2OsO5", "space_group": "P6_3/m", "share_of_atoms": 0.533, "formation_energy_eV_per_atom": -1.019, "structure_is_by_analogy": true}, {"formula": "Tl3OsO5", "space_group": "P3_1", "share_of_atoms": 0.2, "formation_energy_eV_per_atom": -0.978, "structure_is_by_analogy": true}, {"formula": "Na2OsO4", "space_group": "Pba2", "share_of_atoms": 0.156, "formation_energy_eV_per_atom": -1.529, "structure_is_by_analogy": true}, {"formula": "NaOsO3", "space_group": "P2_1/m", "share_of_atoms": 0.111, "formation_energy_eV_per_atom": -1.445, "structure_is_from": "our own calculations"}], "energy_above_that_mixture_meV_per_atom": 18}, "structure": {"cell": {"a": 6.092, "b": 10.511, "c": 14.423}, "sites": [["Na", "4a", 0, 0, 0], ["Tl", "4c", 0, 0.018, 0.25], ["Tl", "8f", 0, 0.3236, 0.6071], ["Os", "8f", 0, 0.3382, 0.1498], ["O", "4c", 0, 0.4704, 0.25], ["O", "8f", 0, 0.188, 0.0891], ["O", "8g", 0.1975, 0.2679, 0.25], ["O", "16h", 0.2287, 0.4078, 0.0934]], "relaxed_in": "r²SCAN", "before_relaxation": {"source": "a guess, made by putting other elements into another crystal's structure, and relaxing or resizing it with learned potentials", "space_group": "P6_3/mmc", "cell": {"a": 6.033, "c": 14.451}, "sites": [["Na", "2a", 0, 0, 0], ["Tl", "2b", 0, 0, 0.25], ["Tl", "4f", "1/3", "2/3", 0.1061], ["Os", "4f", "1/3", "2/3", 0.6506], ["O", "6h", 0.5321, 0.0642, 0.25], ["O", "12k", 0.1827, 0.3654, 0.5923]]}}, "notes_on_the_results": {"notes": ["The crystal's relaxation began in space group P6_3/mmc with 30 atoms in the primitive cell, and didn't keep that symmetry.", "Through its 6 O, Na shares faces with 8 Tl, and corners with 6 Os. Through its 12 O, Tl1 shares faces with 2 Na, 6 Tl and 6 Os, and corners with 12 Tl. Through its 12 O, Tl2 shares faces with 3 Na, 7 Tl and 4 Os, and corners with 9 Tl and 3 Os. Through its 6 O, Os shares faces with 7 Tl and 1 Os, and corners with 3 Na and 3 Tl.", "Another structure of this formula, one built by analogy with a form of K₃NaOs₂O₉, in space group P6_3/mmc, lies 2 meV per atom above the crystal, which counts as a tie, and has nearly the same volume.", "Without a U, the gap in r²SCAN of a compound with moments on an open d shell can be several times too narrow."]}, "run_times": {"relaxation_and_ground_state": ["The learned potential PET-MAD, first guess at the structure, which DFT may not use (30 atoms): 13 s on 4 vCPUs (AMD EPYC).", "Our DFT code, r²SCAN single point, 3 runs (30 atoms): from 9 s (108 k-points, light settings) to 17 s (32 k-points, spin-polarised) on 4 vCPUs (AMD EPYC), summing to 39 s.", "Our DFT code, r²SCAN single point, 15 runs (spin-polarised, light settings): from 7 s (30 atoms, 50 k-points) to 35 s (60 atoms, 54 k-points) on 16 vCPUs, summing to 5.2 min.", "Our DFT code, r²SCAN relaxation, 10 runs (spin-polarised): from 28 s (30 atoms, 192 k-points, 2 steps) to 4.1 min (60 atoms, 54 k-points, 9 steps) on 16 vCPUs, summing to 17 min.", "Our DFT code, r²SCAN single point, 3 runs (30 atoms, spin-polarised, light settings): from 46 s (108 k-points) to 94 s (50 k-points) on 16 vCPUs (AMD EPYC), summing to 3.8 min.", "Our DFT code, r²SCAN single point with band energies, 3 runs (60 atoms, spin-polarised): from 19 s (16 k-points, bands at 12 k-points) to 80 s (128 k-points, bands at 62 k-points) on 16 vCPUs (AMD EPYC), summing to 2.5 min.", "Our DFT code, r²SCAN+SOC single point with band energies (60 atoms, 16 k-points, bands at 12 k-points): 2.9 min on 16 vCPUs (Intel Xeon).", "Together these used 8.3 vCPU-hours."]}}